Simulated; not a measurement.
{"formula": "Sr2Ca2BiSbO", "space_group": "I4mm", "property": "second-order optical susceptibility", "method": {"name": "r²SCAN perturbation theory to third order, for the electrons at low frequency with the ions held, on the structure from r²SCAN+rVV10", "program": "The DFT code, with our own scripts for the figures over directions", "known_error": "In our tests on CdTe, ZnGeP₂, GaAs and ZnO, whose gaps in r²SCAN are under 1.5 eV, the largest entries were 1.2, 1.2, 1.35 and 3.2 times those measured with infrared light (ZnO's by Zu et al., arXiv:2304.14532), and a smaller entry was far rougher."}, "notes": ["The response has local fields but no excitons, and keeps r²SCAN's own gap, which is about 1.2 eV on its k-mesh, though a mesh can miss the band edges.", "d is half of χ⁽²⁾, in Voigt's notation with x, y and z along a, b and c. Symmetry, and Kleinman's at low frequency, gives the entries that aren't listed, and all change sign in the inverted crystal.", "A powder's d is Kurtz and Perry's root mean square over orientations, which ignores phase matching. The largest d is a size, without its sign.", "If spin–orbit coupling, which this response leaves out, makes the real gap narrower than r²SCAN's is without it, the electrons' response is probably larger, and if it closes or inverts the gap these values don't hold.", "Where a cation has a lone pair, as Pb, Bi and Sn can, r²SCAN can greatly overstate the polar distortion, as it did in PbTiO₃ and Sn₂P₂S₆.", "The tests that give the known error had no compound of Bi.", "The remaining notes are on the crystal's structure and ground state.", "Without spin–orbit coupling, the gap in r²SCAN+rVV10 of a compound of Pb, Bi or Po can be far wider than the real one, as it is in PbTe and Bi₂Te₃.", "With spin–orbit coupling a gap in r²SCAN+rVV10 is usually too narrow, so it needn't be nearer the real one than the gap without."], "values": {"powder_d_pm_per_V": 1.44, "largest_d_with_pump_and_harmonic_polarised_alike_pm_per_V": 2.94, "light_polarised_for_that_d": "along c", "d_pm_per_V": {"d33": 2.94, "d31": 0.44}, "refractive_indices_for_light_polarised": {"across c": 2.844, "along c": 2.708}, "miller_ratio_pm_per_V": 0.004}, "structure": {"cell": {"a": 4.792, "c": 16.982}, "sites": [["Sr", "2a", 0, 0, 0], ["Sr", "2a", 0, 0, 0.3298], ["Ca", "4b", 0, 0.5, 0.1621], ["Bi", "2a", 0, 0, 0.798], ["Sb", "2a", 0, 0, 0.5299], ["O", "2a", 0, 0, 0.1606]], "relaxed_in": "r²SCAN+rVV10", "starting_structure": "a calculated one from the Open Quantum Materials Database"}, "ground_state": {"method": "r²SCAN+rVV10", "program": "dft", "energy_above_hull_meV_per_atom": 1, "magnetic_order": "none"}, "notes_on_the_results": {"notes": ["Miller's ratio is the powder's d over the cube of the mean linear susceptibility. The run bounds its own numerical error at 0.02 pm/V in an entry of d."]}, "run_times": {"this_property": ["r²SCAN DFPT Raman tensors and χ⁽²⁾ with their ground state (7 atoms, 5×5×5 k-mesh, 10×10×10 k-mesh for the density and further k-points of its own for the field's response): 2.2 min on 16 vCPUs (AMD EPYC)."]}}